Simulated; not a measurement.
{"formula": "SrTb2O4", "space_group": "Pnma", "property": "electric field gradients and quadrupole couplings", "method": {"name": "r²SCAN", "program": "our DFT code", "known_error": "In our tests on 74 crystals, 83 quadrupole couplings of various elements lay typically 10% from the measured ones, and within 25% four times in five, though small ones can be far off."}, "notes": ["The gradients are for atoms at rest. Vzz is the tensor's principal value of largest size. A coupling is the size of eQVzz/h, for the isotope's tabulated quadrupole moment Q (Stone, IAEA, INDC(NDS)-0833, 2021). A site's number counts its element's sites in the structure's order.", "Any hyperfine field from the 4f moments of Tb is left out.", "The remaining notes are on the crystal's structure and ground state.", "Tb is calculated as trivalent, with its 4f electrons held in the core, so their moment and levels are left out. Its PAW file is pslibrary's, regenerated with an added f projector that was set by agreement with VASP.", "Tb's filled 4f level can really lie above the anions' bands, and narrow the gap greatly.", "The gap in r²SCAN is usually too narrow, unless a real 4f level lies inside it."], "caution": "Some of these results are doubtful; see the notes after them.", "values": {"sites": {"Sr": {"Vzz_1e21_V_per_m2": 2.23, "asymmetry": 0.52, "isotope": "87Sr", "quadrupole_coupling_size_MHz": 16.5, "highest_NQR_line_MHz": 2.68}, "Tb1": {"Vzz_1e21_V_per_m2": null}, "Tb2": {"Vzz_1e21_V_per_m2": null}, "O1": {"Vzz_1e21_V_per_m2": -1.76, "asymmetry": 0.65, "Vzz_axis": "towards a neighbouring Tb", "isotope": "17O", "quadrupole_coupling_size_MHz": 1.09, "highest_NQR_line_MHz": 0.306}, "O2": {"Vzz_1e21_V_per_m2": -2.09, "asymmetry": 0.64, "Vzz_axis": "towards a neighbouring Tb", "isotope": "17O", "quadrupole_coupling_size_MHz": 1.29, "highest_NQR_line_MHz": 0.363}, "O3": {"Vzz_1e21_V_per_m2": 0.45, "asymmetry": 0.47, "Vzz_axis": "along b", "isotope": "17O", "quadrupole_coupling_size_MHz": 0.277, "highest_NQR_line_MHz": 0.08}, "O4": {"Vzz_1e21_V_per_m2": 2.75, "asymmetry": 0.51, "Vzz_axis": "at 89° to its shortest bond (to Tb)", "isotope": "17O", "quadrupole_coupling_size_MHz": 1.7, "highest_NQR_line_MHz": 0.489}}}, "structure": {"cell": {"a": 10.082, "b": 3.433, "c": 11.969}, "sites": [["Sr", "4c", 0.2486, 0.25, 0.1494], ["Tb", "4c", 0.0799, 0.25, 0.3885], ["Tb", "4c", 0.0756, 0.25, 0.8885], ["O", "4c", 0.0734, 0.25, 0.5784], ["O", "4c", 0.287, 0.25, 0.8229], ["O", "4c", 0.3722, 0.25, 0.5191], ["O", "4c", 0.4878, 0.25, 0.2837]], "relaxed_in": "r²SCAN", "starting_structure": "a measured one from the Crystallography Open Database"}, "ground_state": {"method": "r²SCAN", "program": "our DFT code", "energy_above_hull_meV_per_atom": 0, "magnetic_order_without_4f_moments": "none"}, "notes_on_the_results": {"notes": ["In 10²¹ V/m², Vzz comes out as +15.9 (asymmetry 0.63) at Tb1 and −8.85 (asymmetry 0.94) at Tb2. That isn't given as a value, since the 4f electrons are frozen as a round shell, which leaves out their own gradient.", "By Löwdin's projections, O1's p orbital along the axis of Vzz holds 1.68 electrons, and the two across it 1.66 each on average; O2's p orbital along the axis of Vzz holds 1.68 electrons, and the two across it 1.66 each on average; O4's p orbital along the axis of Vzz holds 1.65 electrons, and the two across it 1.67 each on average. These counts move charge from anions to cations, so they compare only between sites with like neighbours, and to about 0.03 electron. In our tests an imbalance of under 0.2 electron followed the gradient poorly.", "Where the asymmetry is near 1, Vzz's sign and axis say little."]}, "run_times": {"this_property": ["Our DFT code, r²SCAN single point with electric field gradients (28 atoms, 96 k-points): 14 s on 16 vCPUs (AMD EPYC).", "Our DFT code, r²SCAN single point (28 atoms, 96 k-points): 19 s on 16 vCPUs (AMD EPYC).", "Together these used 8.8 vCPU-minutes."]}}